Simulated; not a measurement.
{"formula": "U2Re3Si5", "space_group": "P4/mnc", "property": "electric field gradients and quadrupole couplings", "method": {"name": "r²SCAN", "program": "dft", "known_error": "In our tests on 74 crystals, none a known magnet or with a U, 83 quadrupole couplings lay typically 10% from the measured ones, but small ones can be far off, and in four salts with nearly degenerate d orbitals Fe's Mössbauer splittings were mostly 1.6 to 3 times too large."}, "notes": ["The gradients are for atoms at rest. Vzz is the tensor's principal value of largest size. A coupling is the size of eQVzz/h, for the isotope's tabulated quadrupole moment Q (Stone, IAEA, INDC(NDS)-0833, 2021). A site's number counts its element's sites in the structure's order. The gradients are calculated with harder PAW data than usual, which can change the gradients at elements other than Re by about a tenth.", "Spin–orbit coupling is left out, which can move the gradients at and beside U and Re. In our tests it moved some heavy elements' by next to nothing, and Bi's in Bi₂Se₃ by over half.", "The gradients are those of the magnetic state, whose order, uneven filling of the orbitals or slight distortion can give a site a gradient or an asymmetry that the structure's symmetry forbids. Where it makes a site's atoms differ, the largest is given. An NQR line leaves out the hyperfine field of that order, which would split it.", "The remaining notes are on the crystal's structure and ground state.", "A partly filled 5f shell has several states in r²SCAN, and a calculation can end in one that is up to 0.1 eV per atom above the lowest, with another gap and another ranking of the magnetic orders. In our tests, r²SCAN's volumes for metals with moments on uranium ran from 4% too small to 7% too large.", "DFT can miss strong correlation in the 5f bands of uranium, so the real states at the Fermi level may be quite different.", "r²SCAN can give a metal moments that are too large, or that the real one lacks, and can choose the wrong order."], "caution": "Some of these results are doubtful; see the notes after them.", "values": {"sites": {"U": {"Vzz_1e21_V_per_m2": null}, "Re1": {"Vzz_1e21_V_per_m2": -13.8, "asymmetry": 0.98, "isotope": "187Re", "quadrupole_coupling_size_MHz": 647, "highest_NQR_line_MHz": 172}, "Re2": {"Vzz_1e21_V_per_m2": -12.1, "asymmetry": 0.67, "Vzz_axis": "at right angles to c", "isotope": "187Re", "quadrupole_coupling_size_MHz": 567, "highest_NQR_line_MHz": 158}, "Si1": {"Vzz_1e21_V_per_m2": 3.64, "asymmetry": 0.0}, "Si2": {"Vzz_1e21_V_per_m2": 4.03, "asymmetry": 0.73}, "Si3": {"Vzz_1e21_V_per_m2": -3.88, "asymmetry": 0.4}}}, "structure": {"cell": {"a": 11.01, "c": 5.451}, "sites": [["U", "8h", 0.0734, 0.2358, 0], ["Re", "4d", 0, 0.5, 0.25], ["Re", "8h", 0.3564, 0.6234, 0], ["Si", "4e", 0, 0, 0.2407], ["Si", "8g", 0.1729, 0.6729, 0.25], ["Si", "8h", 0.1857, 0.4748, 0]], "relaxed_in": "r²SCAN", "starting_structure": "a calculated one from the Materials Project"}, "ground_state": {"method": "r²SCAN", "program": "dft", "energy_above_hull_meV_per_atom": 0, "magnetic_order": "antiferromagnetic"}, "notes_on_the_results": {"notes": ["In 10²¹ V/m², Vzz comes out as +25.3 (asymmetry 0.01) at U. That isn't given as a value, since the f shell may be partly filled, and this calculation can't be relied on for which of its orbitals are filled.", "By Löwdin's projections, Re1's d orbitals hold 6.12 electrons, and dxy + dx²−y² − (dxz + dyz)/2 − dz² is +0.14, with z along the axis of Vzz; Re2's d orbitals hold 6.21 electrons, and dxy + dx²−y² − (dxz + dyz)/2 − dz² is −0.05, with z along the axis of Vzz. These counts move charge from anions to cations, so they compare only between sites with like neighbours, and to about 0.03 electron. A positive imbalance makes Vzz more positive, but uneven p orbitals, which aren't counted, often outweigh it.", "At Si1, Si2 and Si3, a coarser mesh of k-points may change the gradient by up to a quarter, or by 0.04 × 10²¹ V/m² where it is small.", "Where the asymmetry is near 1, Vzz's sign and axis say little.", "The remaining notes are on the crystal's structure and ground state.", "The ground state's moments on uranium are the spins alone, without the orbital moments that spin–orbit coupling brings. The real moments on uranium, and their order, may be quite different, and in many such metals they vanish."]}, "run_times": {"this_property": ["r²SCAN single point with electric field gradients (40 atoms, 160 k-points, spin-polarised, 800 eV cutoff): 9.0 min on 32 vCPUs (Intel Xeon).", "r²SCAN single point with electric field gradients (40 atoms, 80 k-points, spin-polarised, 800 eV cutoff): 10 min on 16 vCPUs (AMD EPYC).", "r²SCAN single point (40 atoms, 160 k-points, spin-polarised): 6.6 min on 16 vCPUs (Intel Xeon).", "Together these used 9.3 vCPU-hours."]}}